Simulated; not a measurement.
{"formula": "La3Fe2", "space_group": "C2/m", "property": "electric field gradients and quadrupole couplings", "method": {"name": "r²SCAN", "program": "dft", "known_error": "In our tests on 74 crystals, none a known magnet or with a U, 83 quadrupole couplings lay typically 10% from the measured ones, but small ones can be far off, and in four salts with nearly degenerate d orbitals Fe's Mössbauer splittings were mostly 1.6 to 3 times too large."}, "notes": ["The gradients are for atoms at rest. Vzz is the tensor's principal value of largest size. A coupling is the size of eQVzz/h, for the isotope's tabulated quadrupole moment Q (Stone, IAEA, INDC(NDS)-0833, 2021). A site's number counts its element's sites in the structure's order.", "The gradients are those of the magnetic state, whose order, uneven filling of the orbitals or slight distortion can give a site a gradient or an asymmetry that the structure's symmetry forbids. Where it makes a site's atoms differ, the largest is given. An NQR line leaves out the hyperfine field of that order, which would split it.", "The remaining notes are on the crystal's structure and ground state.", "r²SCAN puts the magnetic metals Cr, Fe and Co too low in energy beside many of their compounds, so one that has been made can seem unstable, most of all where that element is among its competing phases.", "r²SCAN can give a metal moments that are too large, or that the real one lacks, and can choose the wrong order."], "caution": "Some of these results are doubtful; see the notes after them.", "values": {"sites": {"La1": {"Vzz_1e21_V_per_m2": 4.72, "asymmetry": 0.41, "Vzz_axis": "at 59° to its shortest bond (to Fe)", "isotope": "139La", "quadrupole_coupling_size_MHz": 23.5, "highest_NQR_line_MHz": 4.95}, "La2": {"Vzz_1e21_V_per_m2": 6.5, "asymmetry": 0.23, "Vzz_axis": "along a", "isotope": "139La", "quadrupole_coupling_size_MHz": 32.4, "highest_NQR_line_MHz": 6.9}, "La3": {"Vzz_1e21_V_per_m2": 6.0, "asymmetry": 0.39, "Vzz_axis": "at 57° to its shortest bond (to Fe)", "isotope": "139La", "quadrupole_coupling_size_MHz": 29.9, "highest_NQR_line_MHz": 6.31}, "Fe1": {"Vzz_1e21_V_per_m2": 7.01, "asymmetry": 0.64}, "Fe2": {"Vzz_1e21_V_per_m2": 3.0, "asymmetry": 0.4}}}, "structure": {"cell": {"a": 14.143, "b": 4.064, "c": 10.519, "beta": 112.18}, "sites": [["La", "4i", 0.1128, 0, 0.172], ["La", "4i", 0.3659, 0, 0.1284], ["La", "4i", 0.3644, 0, 0.501], ["Fe", "4i", 0.0388, 0, 0.6296], ["Fe", "4i", 0.2207, 0, 0.7334]], "relaxed_in": "r²SCAN", "starting_structure": "a guess, made by putting other elements into a known structure and scaling its cell"}, "ground_state": {"method": "r²SCAN", "program": "dft", "energy_above_hull_meV_per_atom": 214, "magnetic_order": "antiferromagnetic"}, "notes_on_the_results": {"notes": ["At Fe1 and Fe2, a coarser mesh of k-points may change the gradient by up to a quarter, or by 0.04 × 10²¹ V/m² where it is small."]}, "run_times": {"this_property": ["r²SCAN single point with electric field gradients, 2 runs (20 atoms, spin-polarised): 3.4 min (192 k-points) and 3.8 min (400 k-points) on 16 vCPUs (Intel Xeon)."]}}